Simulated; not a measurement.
{"formula": "Ti8SnBi2", "space_group": "C2/m", "property": "Bader charges", "method": {"name": "r²SCAN, with Bader's analysis of the density", "program": "our DFT code", "known_error": "In our tests on over 100 crystals, our DFT code's and VASP's mean charges of an element differed by 0.01 e in the median, and by about 0.3 e at most, in perchlorates, where our DFT code's match a calculation with all the electrons."}, "notes": ["Sites are numbered by element in the order of the structure's list, and are given only where an element's atoms differ by 0.05 e or more.", "A Bader charge is not an oxidation state: in a salt it's usually smaller, and in an alloy it also counts how the atoms share the space.", "Our own script averages the atoms' charges, and gives any maximum of the density on a bond between two like atoms of a non-metal or metalloid to those atoms.", "Electrons between the atoms, as in an electride, count as an atom's unless the density has a maximum there.", "The values leave out spin–orbit coupling.", "The remaining notes are on the crystal's structure and ground state.", "r²SCAN can give a metal moments that are too large, or that the real one lacks, and can choose the wrong order."], "values": {"mean_charges_e": {"Ti": 0.53, "Sn": -1.44, "Bi": -1.4}, "charges_of_unlike_sites_e": {"Ti1": 0.47, "Ti2": 0.62, "Ti3": 0.55, "Ti4": 0.49}, "mean_basin_volumes_Å3": {"Ti": 15.2, "Sn": 27.4, "Bi": 29.9}}, "structure": {"cell": {"a": 14.146, "b": 4.665, "c": 7.182, "beta": 118.45}, "sites": [["Ti", "4i", 0.0858, 0, 0.445], ["Ti", "4i", 0.1761, 0, 0.8944], ["Ti", "4i", 0.3555, 0, 0.8127], ["Ti", "4i", 0.4685, 0, 0.252], ["Sn", "2a", 0, 0, 0], ["Bi", "4i", 0.2938, 0, 0.3538]], "relaxed_in": "r²SCAN", "starting_structure": "a calculated one from the Alexandria database"}, "ground_state": {"method": "r²SCAN", "program": "our DFT code", "energy_above_hull_meV_per_atom": 47, "magnetic_order": "antiferromagnetic"}, "run_times": {"this_property": ["Our DFT code, r²SCAN single point with Bader charges (22 atoms, 210 k-points, spin-polarised): 2.2 min on 16 vCPUs (AMD EPYC)."]}}